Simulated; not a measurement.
{"formula": "Ag2Ga", "space_group": "Cmcm", "property": "orbital make-up of the electronic states", "method": {"name": "r²SCAN, with Löwdin's projections of the states", "program": "our DFT code", "known_error": "In our tests on 61 crystals, our DFT code and VASP agreed within 0.05 eV on a centre and 1 point on a share nine times in ten, but another choice of orbitals often changes a share by 10 to 60% of itself, and typically moves a centre by 0.1 eV, or by 0.3 for an early metal's d and 0.7 for a metal's p."}, "notes": ["Our DFT code projects the states on free atoms' orbitals, made orthogonal by Löwdin's method, and our own script averages over energy, so counts and shares are approximate.", "A shell's centre is the mean energy of the middle 80% of its filled states, over all its element's atoms, and its marks are the means around their 10% and 90% points. Its count includes its share of the bonds, so a formally empty shell has one too.", "Energies are from the Fermi level, and states are counted down to −12 eV, or −17 for Ga 4s and Ga 4p. A shell may have gaps between its marks, so its centre is a mean and needn't be a level. Weight in a distant band can pull a mark far out, and the centre too.", "Densities of states are of both spins, and are converged to about 5%, except beside narrow peaks and in dips. Those at the Fermi level are averaged over about 0.1 eV, so beside a steep edge they take in its tail.", "The rest of the states lies in shells that aren't named, such as most elements' outer s, or in no orbital, as between the atoms. Most metals' empty p shells aren't projected on, so their neighbours' counts and shares take in part of that weight."], "caution": "The crystal's structure or ground state is in some doubt; see the notes after the results.", "values": {"filled_shells": {"Ag 4d": {"electrons_per_atom": 9.8, "centre_eV": -5.13, "lower_mark_eV": -6.3, "upper_mark_eV": -3.8}, "Ga 4s": {"electrons_per_atom": 1.4, "centre_eV": -6.2, "lower_mark_eV": -9.2, "upper_mark_eV": -1.0}, "Ga 4p": {"electrons_per_atom": 2.5, "centre_eV": -3.55, "lower_mark_eV": -7.2, "upper_mark_eV": -0.6}}, "states_at_the_fermi_level_per_eV_per_atom": 0.27, "mean_states_per_eV_per_atom_in_ranges_from_the_fermi_level": {"−1.5 to 0 eV": 0.3, "−0.3 to 0 eV": 0.28, "0 to 0.3 eV": 0.26, "0 to 1.5 eV": 0.22}, "shares_at_the_fermi_level_percent": {"Ga 4p": 47, "Ga 4s": 15, "Ag 4d": 13, "the rest": 26}, "states_at_the_fermi_level_per_eV_per_atom_of_its_element": {"Ag 4d": 0.052, "Ga 4s": 0.12, "Ga 4p": 0.37}}, "structure": {"cell": {"a": 8.639, "b": 5.002, "c": 4.692}, "sites": [["Ag", "8g", 0.1648, 0.1763, 0.25], ["Ga", "4c", 0, 0.6724, 0.25]], "relaxed_in": "r²SCAN", "starting_structure": "a calculated one from the Alexandria database"}, "ground_state": {"method": "r²SCAN", "program": "our DFT code", "energy_above_hull_meV_per_atom": 24, "magnetic_order": "none"}, "notes_on_the_results": {"notes": ["Within 1.5 eV of the Fermi level the density of states, per eV and atom and averaged over about 0.1 eV, is highest (0.31) at the lower end of that range. Within 1.5 eV of the Fermi level it is lowest (0.15) at +1.30 eV.", "The remaining notes are on the crystal's structure and ground state.", "Another structure of this formula, one from the Materials Project in space group P-62m, lies 23 meV per atom below the crystal."]}, "run_times": {"this_property": ["Our DFT code, r²SCAN single point with density of states (6 atoms, 8×8×8 k-mesh, 3,150-point k-mesh for the density of states): 24 s on 16 vCPUs (Intel Xeon)."]}}